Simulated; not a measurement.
{"formula": "CoH4C6O3", "space_group": "P-1", "property": "electric field gradients and quadrupole couplings", "method": {"name": "r²SCAN+rVV10", "program": "dft", "known_error": "In our tests on 74 crystals, 83 quadrupole couplings of various elements lay typically 10% from the measured ones, and within 25% four times in five, though small ones can be far off."}, "notes": ["The gradients are for atoms at rest. Vzz is the tensor's principal value of largest size. A coupling is the size of eQVzz/h, for the isotope's tabulated quadrupole moment Q (Stone, IAEA, INDC(NDS)-0833, 2021). A site's number counts its element's sites in the structure's order.", "Our tests had no ²H. Where water or a CH₃, NH₃ or NH₄ group turns, a measured coupling is an average, and can be far smaller.", "The remaining notes are on the crystal's structure and ground state.", "In a crystal of molecules, the gap in r²SCAN+rVV10 was typically 35 to 45% narrower than by G₀W₀ in our tests."], "caution": "Some of these results are doubtful; see the notes after them.", "structure": {"cell": {"a": 6.437, "b": 6.473, "c": 7.994, "alpha": 88.74, "beta": 78.67, "gamma": 77.42}, "sites": [["Co", "2i", 0.1561, 0.2784, 0.2461], ["H", "2i", 0.1052, 0.6807, 0.1817], ["H", "2i", 0.1686, 0.3579, 0.7318], ["H", "2i", 0.3768, 0.3521, 0.4918], ["H", "2i", 0.4069, 0.5197, 0.3059], ["C", "2i", 0.0031, 0.5975, 0.27], ["C", "2i", 0.0697, 0.7974, 0.8051], ["C", "2i", 0.0744, 0.516, 0.4203], ["C", "2i", 0.246, 0.0533, 0.3594], ["C", "2i", 0.3031, 0.4378, 0.393], ["C", "2i", 0.3408, 0.2765, 0.0486], ["O", "2i", 0.2132, 0.8507, 0.8429], ["O", "2i", 0.3089, 0.9145, 0.4409], ["O", "2i", 0.4608, 0.2683, 0.921]], "relaxed_in": "r²SCAN+rVV10", "starting_structure": "a measured one from the Crystallography Open Database"}, "values": {"sites": {"Co": {"Vzz_1e21_V_per_m2": -11.2, "asymmetry": 0.14, "Vzz_axis": "towards a neighbouring C", "isotope": "59Co", "quadrupole_coupling_size_MHz": 114, "highest_NQR_line_MHz": 24.4}, "H1": {"Vzz_1e21_V_per_m2": 2.9, "asymmetry": 0.06, "isotope": "2H", "quadrupole_coupling_size_MHz": 0.2, "highest_NQR_line_MHz": 0.153}, "H2": {"Vzz_1e21_V_per_m2": 2.92, "asymmetry": 0.05, "isotope": "2H", "quadrupole_coupling_size_MHz": 0.202, "highest_NQR_line_MHz": 0.154}, "H3": {"Vzz_1e21_V_per_m2": 2.9, "asymmetry": 0.04, "isotope": "2H", "quadrupole_coupling_size_MHz": 0.201, "highest_NQR_line_MHz": 0.152}, "H4": {"Vzz_1e21_V_per_m2": 2.91, "asymmetry": 0.06, "isotope": "2H", "quadrupole_coupling_size_MHz": 0.201, "highest_NQR_line_MHz": 0.154}, "C1": {"Vzz_1e21_V_per_m2": 2.44, "asymmetry": 0.24}, "C2": {"Vzz_1e21_V_per_m2": -6.75, "asymmetry": 0.13}, "C3": {"Vzz_1e21_V_per_m2": 3.08, "asymmetry": 0.33}, "C4": {"Vzz_1e21_V_per_m2": -6.71, "asymmetry": 0.15}, "C5": {"Vzz_1e21_V_per_m2": 2.66, "asymmetry": 0.29}, "C6": {"Vzz_1e21_V_per_m2": -7.1, "asymmetry": 0.04}, "O1": {"Vzz_1e21_V_per_m2": 1.6, "asymmetry": 0.87, "isotope": "17O", "quadrupole_coupling_size_MHz": 0.992, "highest_NQR_line_MHz": 0.268}, "O2": {"Vzz_1e21_V_per_m2": 1.42, "asymmetry": 0.89, "isotope": "17O", "quadrupole_coupling_size_MHz": 0.879, "highest_NQR_line_MHz": 0.237}, "O3": {"Vzz_1e21_V_per_m2": -1.86, "asymmetry": 0.09, "isotope": "17O", "quadrupole_coupling_size_MHz": 1.15, "highest_NQR_line_MHz": 0.344}}}, "ground_state": {"method": "r²SCAN+rVV10", "program": "dft", "energy_above_hull_meV_per_atom": 313, "magnetic_order": "none"}, "notes_on_the_results": {"notes": ["By Löwdin's projections, Co's d orbitals hold 7.75 electrons, and dxy + dx²−y² − (dxz + dyz)/2 − dz² is −0.31, with z along the axis of Vzz. These counts move charge from anions to cations, so they compare only between sites with like neighbours, and to about 0.03 electron. A positive imbalance makes Vzz more positive, but uneven p orbitals, which aren't counted, often outweigh it.", "Where the asymmetry is near 1, Vzz's sign and axis say little.", "The remaining notes are on the crystal's structure and ground state.", "Its volume ends 8% smaller than in the measured structure from which it began. The calculation leaves out thermal and zero-point expansion."]}, "run_times": {"this_property": ["r²SCAN+rVV10 single point with electric field gradients (28 atoms, 140 k-points): 21 s on 16 vCPUs (AMD EPYC).", "r²SCAN+rVV10 single point (28 atoms, 140 k-points): 24 s on 16 vCPUs (AMD EPYC).", "Together these used 12 vCPU-minutes."]}}